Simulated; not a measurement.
{"material": "La₃Sn₇ on SiGe(001)", "family": "metallic compounds on silicon and germanium", "design": {"semiconductor": "SiGe", "face": "(001)", "contact": "La3Sn7"}, "name": "La₃Sn₇ on SiGe(001)", "semiconductor": "SiGe", "semiconductor_face": "(001)", "contact": "La3Sn7", "contact_structure": "relaxed from COD 1563210", "contact_space_group": "Cmmm", "spin": "none, so any magnetic order is left out", "terminating_element": null, "segregated_element": null, "method": "Periodic cells of alternating semiconductor and contact, each with two interfaces and its own orientation of the contact, which takes the strain. The learned potential PET-MAD chose each cell's endings and arrangement. Our DFT code then relaxed all but the semiconductor's middle in r²SCAN (PAW, 480 eV). A barrier joins r²SCAN's Fermi level to the bulk's HSE06 band edges through the electrostatic potential in that middle, with spin–orbit coupling in the valence edge. It and the interface energy are means of the cell's two interfaces. The interface energy is against the bulk semiconductor and the strained contact, whose strain energy is the learned potential's, at the chemical potentials given, which are in the middle of any range that is left free, and against the pure element for any added atoms. That with no reservoir has each cell at the potentials that favour it least, of those that the two crystals allow. A relaxation has settled once its forces are under 0.12 eV/Å and the next step promises under 0.03 eV, or once they are under 0.35 eV/Å and two steps have gained under 0.03 eV.", "check_against_measurements": {"summary": "This method failed its comparison with measurements on such contacts. Against published barriers of 12 compound contacts on Si and Ge, half of them sputtered nitrides and most with one reading, it was 0.30 eV off (root mean square). The difference between two contacts was 0.36 eV off, which is worse than the 0.26 eV of predicting none, and had the right sign in only 7 of 18 pairs that differ by 0.2 eV or more. Three of the nitrides, including the worst miss, had an amorphous layer at the interface, which the calculation lacks, but it fails without them too. SiGe and interface energies are unchecked. So these values are this method's, and aren't known to be a real contact's.", "properties": {}}, "notes": ["with one cell, the barrier is that of the arrangement found, and another search could give a different one", "every interface is clean and at 0 K; the search lets the outer 3 to 4 Å of each crystal mix, which for a reactive metal can take up most or all of the contact, as that may be only 11 Å thick", "the search is short and can miss the lowest arrangement, and the barriers have no image lowering or band bending", "the k-mesh is shifted to leave out the zone's centre, so states at a band's very edge aren't sampled; a negative barrier means that the Fermi level lies in the band, and its size is rough", "VASP supplied the band edges' small steps from the k-mesh to the true extrema, and the spin–orbit shift", "SiGe is an ordered crystal, which stands for the alloy with equal parts"], "electron_barrier_eV": 0.56, "hole_barrier_eV": 0.47, "hse06_band_gap_eV": 1.03, "interface_energy_J_per_m2": 0.11, "interface_energy_with_no_reservoir_J_per_m2": 0.99, "values_are": "means over the cells", "cells_without_a_result": 0, "barrier_standard_error_eV": 0.14, "barrier_standard_error_is": "from the 0.14 eV by which such a contact's cells usually scatter", "chemical_potentials_against_the_elements_eV": {"Si": 0.01, "Ge": 0.01, "La": -1.27, "Sn": -0.54}, "cells": [{"contact_face": "(010)", "contact_strains_percent": [-4.3, -6.6], "area_angstrom2": 76.9, "formula": "Ge52La22Si45Sn36", "electron_barrier_eV": 0.56, "hole_barrier_eV": 0.47, "interface_energy_J_per_m2": 0.11, "rough_electron_barriers_at_the_semiconductors_upper_and_lower_faces_from_the_field_in_its_middle_eV": [0.67, 0.46], "k_mesh": [4, 4, 1], "largest_force_eV_per_angstrom": 0.063, "relaxation_settled": true, "thickest_mixed_layer_angstrom": 1.4, "contact_atoms": 58, "contact_atoms_over_3.6_angstrom_from_the_semiconductors": 46, "structure_from_the_learned_potential": {"lattice_angstrom": [[3.921, 7.841, 0.0], [-7.841, 3.921, 0.0], [-4.586, -1.592, 49.097]], "species": ["Sn", "Sn", "Sn", "Sn", "Sn", "Sn", "Sn", "Sn", "La", "La", "La", "La", "Ge", "Ge", "Ge", "Ge", "Ge", "Ge", "La", "Si", "Si", "Si", "Si", "Si", "Ge", "Ge", "Ge", "Ge", "Ge", "Si", "Si", "Si", "Si", "Si", "Ge", "Ge", "Ge", "Ge", "Ge", "Si", "Si", "Si", "Si", "Si", "Ge", "Ge", "Ge", "Ge", "Ge", "Si", "Si", "Si", "Si", "Si", "Ge", "Ge", "Ge", "Ge", "Ge", "Si", "Si", "Si", "Si", "Si", "Ge", "Ge", "Ge", "Ge", "Ge", "Si", "Si", "Si", "Si", "Si", "Ge", "Ge", "Ge", "Ge", "Ge", "Si", "Si", "Si", "Si", "Si", "Ge", "Ge", "Ge", "Ge", "Ge", "Si", "Si", "Si", "Si", "Si", "Ge", "Ge", "Ge", "Ge", "Ge", "Si", "Si", "Si", "Si", "Si", "Ge", "Ge", "Ge", "Ge", "Ge", "La", "Ge", "La", "La", "La", "La", "Sn", "Sn", "Sn", "Sn", "Sn", "Sn", "Sn", "Sn", "La", "La", "La", "La", "Sn", "Sn", "Sn", "Sn", "Sn", "Sn", "Sn", "Sn", "Sn", "Sn", "Sn", "Sn", "La", "La", "La", "La", "Sn", "Sn", "Sn", "Sn", "Sn", "Sn", "Sn", "Sn", "La", "La", "La", "La"], "cartesian_positions_angstrom": [[-5.663, 6.797, -19.013], [-3.708, 10.609, -18.997], [0.17, 8.788, -18.648], [-1.836, 4.76, -18.544], [-6.482, 4.752, -17.221], [-4.606, 8.61, -17.075], [-0.8, 6.762, -16.833], [-2.785, 2.84, -16.577], [2.292, 7.67, -16.27], [0.313, 3.863, -15.832], [-1.83, 9.658, -15.805], [-3.802, 5.838, -15.422], [-6.94, 5.15, -14.604], [-1.984, 7.59, -13.244], [1.953, 6.89, -13.24], [2.041, 4.335, -13.237], [-1.847, 4.936, -13.242], [-5.774, 3.438, -13.224], [-2.085, 1.963, -13.264], [-3.9, 11.597, -11.898], [-3.872, 4.116, -11.884], [0.049, 4.081, -11.875], [-0.009, 7.69, -11.837], [-3.901, 7.884, -11.784], [-0.035, 1.948, -10.568], [-3.863, 1.987, -10.508], [-3.976, 5.956, -10.369], [-3.883, 9.791, -10.338], [-0.004, 5.876, -10.284], [-1.938, 1.956, -9.074], [-5.959, 5.898, -9.065], [-1.893, 9.808, -9.048], [-2.0, 5.884, -8.986], [1.987, 5.88, -8.972], [-5.879, 3.934, -7.66], [-1.974, 3.903, -7.638], [1.977, 7.859, -7.629], [-1.941, 7.857, -7.624], [1.941, 3.908, -7.619], [0.014, 7.845, -6.237], [-3.93, 3.922, -6.246], [-3.922, 7.841, -6.246], [0.013, 0.002, -6.244], [-0.017, 3.92, -6.237], [-3.921, 1.96, -4.852], [-3.921, 5.881, -4.852], [-3.921, 9.802, -4.852], [0.0, 1.96, -4.852], [0.0, 5.881, -4.852], [1.96, 5.881, -3.465], [-1.96, 1.96, -3.465], [-1.96, 5.881, -3.465], [-1.96, 9.802, -3.465], [-5.881, 5.881, -3.465], [1.96, 7.841, -2.079], [-1.96, 3.921, -2.079], [-1.96, 7.841, -2.079], [-5.881, 3.921, -2.079], [1.96, 3.921, -2.079], [-3.921, 7.841, -0.693], [0.0, 0.0, -0.693], [0.0, 3.921, -0.693], [0.0, 7.841, -0.693], [-3.921, 3.921, -0.693], [-3.921, 9.802, 0.693], [0.0, 1.96, 0.693], [0.0, 5.881, 0.693], [-3.921, 1.96, 0.693], [-3.921, 5.881, 0.693], [-1.96, 5.881, 2.079], [-1.96, 9.802, 2.079], [-5.881, 5.881, 2.079], [1.96, 5.881, 2.079], [-1.96, 1.96, 2.079], [-1.96, 7.841, 3.465], [-5.881, 3.921, 3.465], [1.96, 3.921, 3.465], [1.96, 7.841, 3.465], [-1.96, 3.921, 3.465], [0.0, 3.921, 4.852], [0.0, 7.841, 4.852], [-3.921, 3.921, 4.852], [-3.921, 7.841, 4.852], [0.0, 0.0, 4.852], [-0.004, 5.885, 6.238], [-3.928, 1.964, 6.231], [-3.927, 5.888, 6.262], [-3.928, 9.8, 6.252], [0.015, 1.94, 6.236], [-1.958, 1.903, 7.592], [-1.959, 9.833, 7.634], [-1.951, 5.963, 7.644], [1.942, 5.815, 7.644], [-5.894, 5.859, 7.674], [-1.849, 3.913, 8.864], [1.856, 7.777, 8.999], [-1.939, 7.947, 9.075], [-5.855, 3.902, 9.091], [1.926, 3.869, 9.09], [-3.657, 3.853, 10.356], [3.766, 7.851, 10.429], [-3.93, 7.864, 10.444], [-0.085, 3.946, 10.49], [-0.009, 7.852, 10.553], [-3.247, 5.919, 11.729], [-4.526, 9.787, 11.847], [-0.567, 2.012, 11.872], [-0.578, 5.887, 11.91], [-3.303, 1.943, 11.959], [-5.718, 4.235, 12.354], [-2.657, 9.178, 13.338], [1.37, 4.303, 13.957], [3.258, 8.073, 14.488], [-2.454, 6.232, 14.654], [-4.373, 2.203, 15.05], [-5.563, 5.288, 15.506], [-1.356, 3.249, 15.63], [0.486, 7.055, 15.696], [-3.712, 9.176, 15.831], [-2.332, 1.206, 17.509], [-6.387, 3.286, 17.529], [-4.444, 7.047, 17.524], [-0.428, 5.124, 17.566], [0.504, 2.217, 18.669], [-3.394, 4.159, 18.616], [2.467, 6.132, 18.678], [-1.463, 8.1, 18.598], [-5.38, 5.107, 21.17], [-1.432, 3.245, 21.178], [-3.379, 9.109, 21.172], [0.474, 7.076, 21.162], [-0.414, 0.227, 21.201], [-4.439, 2.235, 21.152], [1.428, 4.204, 21.207], [-2.384, 6.111, 21.152], [-6.351, 3.19, 24.483], [-2.441, 1.239, 23.31], [-4.392, 7.113, 23.328], [-0.48, 5.156, 24.588], [2.462, 6.138, 23.918], [-1.449, 8.091, 23.909], [0.503, 2.219, 23.921], [-3.407, 4.176, 23.921], [-0.518, 0.284, 26.638], [-4.342, 2.192, 26.669], [1.561, 4.141, 26.654], [-2.48, 6.164, 26.703], [-3.417, 9.024, 26.633], [0.532, 7.172, 26.704], [-5.333, 5.199, 26.626], [-1.473, 3.153, 26.736], [2.519, 6.128, 29.18], [-1.483, 8.133, 29.239], [0.588, 2.169, 29.195], [-3.498, 4.205, 29.24]]}, "structure_relaxed_in_r2scan": {"lattice_angstrom": [[3.921, 7.841, 0.0], [-7.841, 3.921, 0.0], [-4.598, -1.543, 49.174]], "species": ["Sn", "Sn", "Sn", "Sn", "Sn", "Sn", "Sn", "Sn", "La", "La", "La", "La", "Ge", "Ge", "Ge", "Ge", "Ge", "Ge", "La", "Si", "Si", "Si", "Si", "Si", "Ge", "Ge", "Ge", "Ge", "Ge", "Si", "Si", "Si", "Si", "Si", "Ge", "Ge", "Ge", "Ge", "Ge", "Si", "Si", "Si", "Si", "Si", "Ge", "Ge", "Ge", "Ge", "Ge", "Si", "Si", "Si", "Si", "Si", "Ge", "Ge", "Ge", "Ge", "Ge", "Si", "Si", "Si", "Si", "Si", "Ge", "Ge", "Ge", "Ge", "Ge", "Si", "Si", "Si", "Si", "Si", "Ge", "Ge", "Ge", "Ge", "Ge", "Si", "Si", "Si", "Si", "Si", "Ge", "Ge", "Ge", "Ge", "Ge", "Si", "Si", "Si", "Si", "Si", "Ge", "Ge", "Ge", "Ge", "Ge", "Si", "Si", "Si", "Si", "Si", "Ge", "Ge", "Ge", "Ge", "Ge", "La", "Ge", "La", "La", "La", "La", "Sn", "Sn", "Sn", "Sn", "Sn", "Sn", "Sn", "Sn", "La", "La", "La", "La", "Sn", "Sn", "Sn", "Sn", "Sn", "Sn", "Sn", "Sn", "Sn", "Sn", "Sn", "Sn", "La", "La", "La", "La", "Sn", "Sn", "Sn", "Sn", "Sn", "Sn", "Sn", "Sn", "La", "La", "La", "La"], "cartesian_positions_angstrom": [[-5.65, 6.741, -19.016], [-3.702, 10.565, -18.967], [0.184, 8.74, -18.654], [-1.82, 4.704, -18.558], [-6.506, 4.722, -17.226], [-4.629, 8.569, -17.102], [-0.84, 6.743, -16.87], [-2.8, 2.777, -16.625], [2.28, 7.6, -16.233], [0.297, 3.823, -15.865], [-1.875, 9.635, -15.792], [-3.822, 5.802, -15.484], [-6.965, 5.081, -14.639], [-1.984, 7.562, -13.236], [1.982, 6.932, -13.16], [2.047, 4.397, -13.27], [-1.856, 4.93, -13.215], [-5.797, 3.43, -13.194], [-2.074, 1.98, -13.259], [-3.875, 11.612, -11.823], [-3.883, 4.133, -11.869], [0.078, 4.106, -11.852], [-0.018, 7.702, -11.806], [-3.905, 7.908, -11.779], [-0.014, 1.971, -10.543], [-3.881, 1.992, -10.499], [-3.968, 5.977, -10.37], [-3.895, 9.79, -10.308], [0.0, 5.89, -10.261], [-1.942, 1.964, -9.072], [-5.933, 5.902, -9.041], [-1.907, 9.813, -9.025], [-2.002, 5.898, -8.977], [1.983, 5.882, -8.942], [-5.879, 3.936, -7.647], [-1.972, 3.911, -7.638], [1.976, 7.869, -7.621], [-1.934, 7.86, -7.613], [1.942, 3.91, -7.603], [0.017, 7.846, -6.231], [-3.925, 3.924, -6.244], [-3.916, 7.843, -6.241], [0.012, 0.002, -6.24], [-0.017, 3.918, -6.234], [-3.921, 1.96, -4.852], [-3.921, 5.881, -4.852], [-3.921, 9.802, -4.852], [0.0, 1.96, -4.852], [0.0, 5.881, -4.852], [1.96, 5.881, -3.465], [-1.96, 1.96, -3.465], [-1.96, 5.881, -3.465], [-1.96, 9.802, -3.465], [-5.881, 5.881, -3.465], [1.96, 7.841, -2.079], [-1.96, 3.921, -2.079], [-1.96, 7.841, -2.079], [-5.881, 3.921, -2.079], [1.96, 3.921, -2.079], [-3.921, 7.841, -0.693], [0.0, 0.0, -0.693], [0.0, 3.921, -0.693], [0.0, 7.841, -0.693], [-3.921, 3.921, -0.693], [-3.921, 9.802, 0.693], [0.0, 1.96, 0.693], [0.0, 5.881, 0.693], [-3.921, 1.96, 0.693], [-3.921, 5.881, 0.693], [-1.96, 5.881, 2.079], [-1.96, 9.802, 2.079], [-5.881, 5.881, 2.079], [1.96, 5.881, 2.079], [-1.96, 1.96, 2.079], [-1.96, 7.841, 3.465], [-5.881, 3.921, 3.465], [1.96, 3.921, 3.465], [1.96, 7.841, 3.465], [-1.96, 3.921, 3.465], [0.0, 3.921, 4.852], [0.0, 7.841, 4.852], [-3.921, 3.921, 4.852], [-3.921, 7.841, 4.852], [0.0, 0.0, 4.852], [-0.005, 5.887, 6.231], [-3.932, 1.966, 6.217], [-3.931, 5.892, 6.259], [-3.933, 9.799, 6.247], [0.008, 1.937, 6.232], [-1.971, 1.905, 7.576], [-1.955, 9.823, 7.616], [-1.952, 5.97, 7.63], [1.939, 5.819, 7.635], [-5.9, 5.864, 7.666], [-1.86, 3.92, 8.836], [1.847, 7.782, 8.986], [-1.931, 7.948, 9.071], [-5.858, 3.897, 9.06], [1.917, 3.874, 9.08], [-3.675, 3.864, 10.321], [3.77, 7.827, 10.398], [-3.93, 7.868, 10.412], [-0.106, 3.952, 10.451], [-0.002, 7.859, 10.558], [-3.273, 5.922, 11.715], [-4.552, 9.77, 11.824], [-0.566, 1.998, 11.825], [-0.599, 5.881, 11.892], [-3.254, 1.974, 11.93], [-5.718, 4.222, 12.336], [-2.664, 9.134, 13.271], [1.417, 4.316, 14.053], [3.298, 8.092, 14.508], [-2.417, 6.225, 14.64], [-4.362, 2.179, 14.986], [-5.505, 5.237, 15.528], [-1.344, 3.242, 15.639], [0.529, 7.051, 15.73], [-3.64, 9.175, 15.808], [-2.346, 1.232, 17.508], [-6.38, 3.301, 17.528], [-4.444, 7.067, 17.487], [-0.442, 5.135, 17.572], [0.507, 2.23, 18.705], [-3.403, 4.167, 18.61], [2.464, 6.15, 18.706], [-1.474, 8.121, 18.561], [-5.37, 5.134, 21.198], [-1.449, 3.236, 21.212], [-3.391, 9.094, 21.206], [0.475, 7.105, 21.193], [-0.446, 0.25, 21.247], [-4.417, 2.228, 21.18], [1.46, 4.196, 21.243], [-2.413, 6.14, 21.171], [-6.353, 3.187, 24.443], [-2.439, 1.241, 23.37], [-4.385, 7.113, 23.386], [-0.481, 5.156, 24.561], [2.457, 6.136, 23.926], [-1.446, 8.09, 23.931], [0.506, 2.22, 23.938], [-3.408, 4.176, 23.938], [-0.493, 0.27, 26.623], [-4.374, 2.201, 26.677], [1.534, 4.16, 26.648], [-2.45, 6.161, 26.706], [-3.403, 9.052, 26.657], [0.516, 7.159, 26.688], [-5.351, 5.181, 26.628], [-1.467, 3.179, 26.728], [2.516, 6.124, 29.19], [-1.485, 8.117, 29.304], [0.572, 2.174, 29.202], [-3.496, 4.208, 29.265]]}}], "notes_on_the_results": {"notes": ["the search could add or remove atoms at the chemical potentials given, as if from a reservoir, and the interface energy includes what that gained; had the two crystals been their only source, with pure elements left over, the same cells would give 0.99 J/m², or less if those elements reacted in turn"]}, "run_times": ["structure search with the learned potential PET-MAD (155 atoms): 629 s on 16 vCPUs (AMD EPYC).", "r²SCAN relaxation in our DFT code (155 atoms): 211 s on 16 vCPUs (AMD EPYC).", "r²SCAN single point in our DFT code (155 atoms): 522 s on 60 vCPUs (AMD EPYC)."]}